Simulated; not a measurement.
{"formula": "Ca3ZnO4", "space_group": "Pmn2_1", "property": "Pockels effect", "method": {"name": "r²SCAN perturbation theory for χ⁽²⁾, the Raman tensors, the Born charges and the vibrations at Γ, in a clamped cell at 0 K and at low optical frequency", "program": "The DFT code, with our own scripts for combining those by Veithen, Gonze and Ghosez's formula", "known_error": "In our tests on ten bulk crystals with gaps over 1.5 eV in r²SCAN, a main entry was typically 16% from the measured one and 0.6 to 1.3 times it, but three or four times off against films of AlN and GaN, and other entries were rougher."}, "notes": ["r is in Voigt's notation, with x, y and z along a, b and c. Symmetry gives the entries that aren't listed, and all change sign in the inverted crystal.", "Each largest value is over all polarisations of the light and directions of the field. The field's sense, which isn't given, is the one that makes r positive, and its parts' signs follow that.", "A field E changes the refractive index n by −n³rE/2.", "r²SCAN can make the gap of an oxide of Zn far too narrow and the electrons' response too large, as in our tests it made ZnO's d₃₃ three times what Zu et al. (arXiv:2304.14532) measured.", "The remaining notes are on the crystal's structure and ground state.", "The gap in r²SCAN is typically 20 to 30% too narrow, by our tests."], "caution": "The crystal's structure or ground state is in some doubt; see the notes after the results.", "values": {"largest_r_pm_per_V": 3.26, "largest_n3r_pm_per_V": 20.5, "largest_n3r_over_the_permittivity_along_the_field_pm_per_V": 1.42, "of_the_largest_r": {"light_polarised": "along c", "field": "along c", "electrons_part_pm_per_V": 1.09, "ions_part_pm_per_V": 2.17, "clamped_permittivity_along_the_field": 14.5, "vibrations_that_give_most": [{"frequency_cm-1": 250, "part_pm_per_V": 1.42, "kinetic_energy": "72% on O and 28% on Ca"}, {"frequency_cm-1": 173, "part_pm_per_V": 0.8, "kinetic_energy": "72% on Zn and 23% on Ca"}]}, "r_pm_per_V": {"r33": -3.26, "r13": -0.31, "r23": -0.27, "r42": -0.07, "r51": -0.05}, "electrons_parts_pm_per_V": {"r33": -1.09, "r13": -0.02, "r23": -0.03, "r42": -0.03, "r51": -0.02}, "ions_parts_pm_per_V": {"r33": -2.17, "r13": -0.3, "r23": -0.24, "r42": -0.04, "r51": -0.03}, "refractive_indices_for_light_polarised": {"along a": 1.835, "along b": 1.824, "along c": 1.845}}, "structure": {"cell": {"a": 7.629, "b": 6.614, "c": 4.788}, "sites": [["Ca", "2a", 0, 0.145, 0], ["Ca", "4b", 0.2483, 0.3285, 0.5002], ["Zn", "2a", 0, 0.8238, 0.4704], ["O", "2a", 0, 0.1318, 0.5076], ["O", "2a", 0, 0.819, 0.0384], ["O", "4b", 0.2354, 0.6782, 0.5083]], "relaxed_in": "r²SCAN", "starting_structure": "a calculated one from the Alexandria database"}, "ground_state": {"method": "r²SCAN", "program": "dft", "energy_above_hull_meV_per_atom": 122, "magnetic_order": "none"}, "notes_on_the_results": {"notes": ["The electrons' response keeps r²SCAN's own gap, which is about 2.9 eV on its k-mesh, though a mesh can miss the band edges. The cell is clamped, as above its acoustic resonances, so the part that a piezoelectric strain adds is left out.", "The product n³r is largest for about the same light and field as r.", "The ratio of n³r to the clamped permittivity along the field is largest for about the same light and field as r.", "The remaining notes are on the crystal's structure and ground state.", "Another structure of this formula, one built by analogy with a form of Ca₃CdO₄, in space group Cmmm, lies 36 meV per atom below the crystal."]}, "run_times": {"this_property": ["r²SCAN DFPT Raman tensors and χ⁽²⁾ with their ground state (16 atoms, 24 k-points, 96-point k-mesh for the density and further k-points of its own for the field's response): 97 s on 16 vCPUs (Intel Xeon).", "r²SCAN DFPT Γ-point phonons, permittivity and Born charges with their ground state (16 atoms, 54 k-points, further k-points of its own for the field's response): 62 s on 16 vCPUs (Intel Xeon).", "Together these used 42 vCPU-minutes."]}}